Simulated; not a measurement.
{"series": "Wet etching by H₃PO₄, with 3 further water molecules: Si(OH)–OSi(OH)₃, with OH or OSi(OH)₃ on the centre", "what_changes": "the number of OSi(OH)₃ groups on the centre", "about": "These values are gathered from the members' own records, and the series may have further members that aren't given here. A pair of members is compared in the methods that have both. The methods disagree on it if two put it in opposite orders, each by more than any stated margin, and it's otherwise too close to tell if one is within that margin. Signs are counted likewise. A percentage is null where the mean size is within the margin. Agreement between methods doesn't show that they're right.", "quantities": [{"quantity": "the free-energy barrier at 25 °C, in kJ/mol, as the largest rise from the separate reactants, their complex or an intermediate", "methods_and_checks": ["Each cluster is a free molecule, whose name gives the bond that breaks after a dash, or as atoms 1 and 2 of its SMILES, and one step's rate isn't a film's etch rate. The functionals' values are def2-TZVPD single points by PySCF 2.15.1, in SMD water unless another continuum is named, on B3LYP-D4's structures, which a learned potential proposed, and with B3LYP-D4's vibrations. Any CCSD(T) is Psi4 1.11's DLPNO, with MP2's correction to the basis limit and ωB97M-V's solvation. The separate reactants are the cluster alone, and the etchant with its waters, each at 1 mol/L but for water, which is pure. Every method's barrier is along the path whose top is the lowest found by ωB97M-V, though it may start from a minimum beside that path, and every method's highest free energy is on that same path, which needn't be the lowest by the other methods. These calculations missed their check against measurements. ωB97M-V's barriers are 13 kJ/mol (17%) off on average for molecules in water, and order 49 of 53 clearly different pairs rightly, but its differences are about as far off as the measured ones are large. Against films' etch rates it's 27 kJ/mol (30%) off for Si, Ge and their compounds, and 44 (54%) too low for metals' oxides. It orders only 24 of 35 clear pairs of films rightly, and wrongly makes nitride faster than silica in dilute HF, and Ge slower than Si in H₂O₂."], "members": [{"member": "Si(OH)₃–OSi(OH)₃", "note": "Associative.", "ωB97M-V": 74.7, "PBE0-D3(BJ)": 79.2, "r²SCAN-D4": 76.6, "LC-ωPBE-D3(BJ)": 73.6, "ωB97M-V in C-PCM": 72.4}, {"member": "Si(OSi(OH)₃)(OH)₂–OSi(OH)₃", "note": "Associative.", "ωB97M-V": 63.3, "LC-ωPBE-D3(BJ)": 60.5, "ωB97M-V in C-PCM": 69.2}, {"member": "Si(OSi(OH)₃)₂(OH)–OSi(OH)₃", "note": "Associative.", "ωB97M-V": 66.4, "PBE0-D3(BJ)": 75.6, "r²SCAN-D4": 69.1, "LC-ωPBE-D3(BJ)": 66.8, "ωB97M-V in C-PCM": 69.4}]}, {"quantity": "the path's highest free energy above the separate reactants at 25 °C, in kJ/mol", "methods_and_checks": ["Each cluster is a free molecule, whose name gives the bond that breaks after a dash, or as atoms 1 and 2 of its SMILES, and one step's rate isn't a film's etch rate. The functionals' values are def2-TZVPD single points by PySCF 2.15.1, in SMD water unless another continuum is named, on B3LYP-D4's structures, which a learned potential proposed, and with B3LYP-D4's vibrations. Any CCSD(T) is Psi4 1.11's DLPNO, with MP2's correction to the basis limit and ωB97M-V's solvation. The separate reactants are the cluster alone, and the etchant with its waters, each at 1 mol/L but for water, which is pure. Every method's barrier is along the path whose top is the lowest found by ωB97M-V, though it may start from a minimum beside that path, and every method's highest free energy is on that same path, which needn't be the lowest by the other methods. These calculations missed their check against measurements. ωB97M-V's barriers are 13 kJ/mol (17%) off on average for molecules in water, and order 49 of 53 clearly different pairs rightly, but its differences are about as far off as the measured ones are large. Against films' etch rates it's 27 kJ/mol (30%) off for Si, Ge and their compounds, and 44 (54%) too low for metals' oxides. It orders only 24 of 35 clear pairs of films rightly, and wrongly makes nitride faster than silica in dilute HF, and Ge slower than Si in H₂O₂."], "members": [{"member": "Si(OH)₃–OSi(OH)₃", "ωB97M-V": 74.7, "PBE0-D3(BJ)": 72.1, "r²SCAN-D4": 67.2, "LC-ωPBE-D3(BJ)": 73.6, "ωB97M-V in C-PCM": 69.2}, {"member": "Si(OSi(OH)₃)(OH)₂–OSi(OH)₃", "ωB97M-V": 63.3, "PBE0-D3(BJ)": 59.3, "r²SCAN-D4": 54.4, "LC-ωPBE-D3(BJ)": 60.5, "ωB97M-V in C-PCM": 69.2}, {"member": "Si(OSi(OH)₃)₂(OH)–OSi(OH)₃", "ωB97M-V": 66.4, "PBE0-D3(BJ)": 65.6, "r²SCAN-D4": 58.4, "LC-ωPBE-D3(BJ)": 66.8, "ωB97M-V in C-PCM": 69.4}], "agreement": {"margin": 4.0, "all methods": {"on_each_member's_sign": {"agree": 3, "disagree": 0}, "on_each_pair's_order": {"agree": 0, "disagree": 0, "too_close_to_tell": 3}}, "PBE0-D3(BJ) against ωB97M-V": {"on_each_member's_sign": {"agree": 3, "disagree": 0}, "on_each_pair's_order": {"agree": 2, "disagree": 0, "too_close_to_tell": 1}, "mean_difference": -2.47, "mean_absolute_difference_as_percent_of_the_mean_size": 3.6, "mean_absolute_difference_in_changes_between_members_as_percent_of_their_mean_size": 28.1}, "r²SCAN-D4 against ωB97M-V": {"on_each_member's_sign": {"agree": 3, "disagree": 0}, "on_each_pair's_order": {"agree": 2, "disagree": 0, "too_close_to_tell": 1}, "mean_difference": -8.13, "mean_absolute_difference_as_percent_of_the_mean_size": 11.9, "mean_absolute_difference_in_changes_between_members_as_percent_of_their_mean_size": 12.3}, "LC-ωPBE-D3(BJ) against ωB97M-V": {"on_each_member's_sign": {"agree": 3, "disagree": 0}, "on_each_pair's_order": {"agree": 2, "disagree": 0, "too_close_to_tell": 1}, "mean_difference": -1.17, "mean_absolute_difference_as_percent_of_the_mean_size": 2.1, "mean_absolute_difference_in_changes_between_members_as_percent_of_their_mean_size": 28.1}, "ωB97M-V in C-PCM against ωB97M-V": {"on_each_member's_sign": {"agree": 3, "disagree": 0}, "on_each_pair's_order": {"agree": 0, "disagree": 0, "too_close_to_tell": 3}, "mean_difference": 1.13, "mean_absolute_difference_as_percent_of_the_mean_size": 7.0, "mean_absolute_difference_in_changes_between_members_as_percent_of_their_mean_size": 100.0}}}, {"quantity": "the free energy of the whole reaction with the neutral reagent, between separate molecules with no explicit water at 25 °C, in kJ/mol", "methods_and_checks": ["Each cluster is a free molecule, whose name gives the bond that breaks after a dash, or as atoms 1 and 2 of its SMILES, and one step's rate isn't a film's etch rate. The functionals' values are def2-TZVPD single points by PySCF 2.15.1, in SMD water unless another continuum is named, on B3LYP-D4's structures, which a learned potential proposed, and with B3LYP-D4's vibrations. Any CCSD(T) is Psi4 1.11's DLPNO, with MP2's correction to the basis limit and ωB97M-V's solvation. The separate reactants are the cluster alone, and the etchant with its waters, each at 1 mol/L but for water, which is pure.", "Against eight measured equilibria, ωB97M-V's net reactions are 28 kJ/mol (109%) too favourable for the four in which HF replaces a borate's OH, and 6 (47%) off on average for the rest."], "members": [{"member": "Si(OH)₃–OSi(OH)₃", "ωB97M-V": 7.5, "PBE0-D3(BJ)": 7.2, "r²SCAN-D4": 7.6, "LC-ωPBE-D3(BJ)": 7.4, "CCSD(T)": 7.5, "ωB97M-V in C-PCM": 6.6}, {"member": "Si(OSi(OH)₃)(OH)₂–OSi(OH)₃", "ωB97M-V": 0.5, "PBE0-D3(BJ)": -0.4, "r²SCAN-D4": 0.4, "LC-ωPBE-D3(BJ)": -1.1, "CCSD(T)": 0.6, "ωB97M-V in C-PCM": -0.2}, {"member": "Si(OSi(OH)₃)₂(OH)–OSi(OH)₃", "ωB97M-V": 2.8, "PBE0-D3(BJ)": 1.0, "r²SCAN-D4": 2.1, "LC-ωPBE-D3(BJ)": 1.0, "CCSD(T)": 3.0, "ωB97M-V in C-PCM": 2.7}], "agreement": {"margin": 4.0, "all methods": {"on_each_member's_sign": {"agree": 1, "disagree": 0, "too_close_to_tell": 2}, "on_each_pair's_order": {"agree": 1, "disagree": 0, "too_close_to_tell": 2}}, "PBE0-D3(BJ) against ωB97M-V": {"on_each_member's_sign": {"agree": 1, "disagree": 0, "too_close_to_tell": 2}, "on_each_pair's_order": {"agree": 2, "disagree": 0, "too_close_to_tell": 1}, "mean_difference": -1.0, "mean_absolute_difference_as_percent_of_the_mean_size": null, "mean_absolute_difference_in_changes_between_members_as_percent_of_their_mean_size": 21.4}, "r²SCAN-D4 against ωB97M-V": {"on_each_member's_sign": {"agree": 1, "disagree": 0, "too_close_to_tell": 2}, "on_each_pair's_order": {"agree": 2, "disagree": 0, "too_close_to_tell": 1}, "mean_difference": -0.233, "mean_absolute_difference_as_percent_of_the_mean_size": null, "mean_absolute_difference_in_changes_between_members_as_percent_of_their_mean_size": 11.4}, "LC-ωPBE-D3(BJ) against ωB97M-V": {"on_each_member's_sign": {"agree": 1, "disagree": 0, "too_close_to_tell": 2}, "on_each_pair's_order": {"agree": 2, "disagree": 0, "too_close_to_tell": 1}, "mean_difference": -1.17, "mean_absolute_difference_as_percent_of_the_mean_size": null, "mean_absolute_difference_in_changes_between_members_as_percent_of_their_mean_size": 24.3}, "CCSD(T) against ωB97M-V": {"on_each_member's_sign": {"agree": 1, "disagree": 0, "too_close_to_tell": 2}, "on_each_pair's_order": {"agree": 2, "disagree": 0, "too_close_to_tell": 1}, "mean_difference": 0.1, "mean_absolute_difference_as_percent_of_the_mean_size": null, "mean_absolute_difference_in_changes_between_members_as_percent_of_their_mean_size": 2.9}, "ωB97M-V in C-PCM against ωB97M-V": {"on_each_member's_sign": {"agree": 1, "disagree": 0, "too_close_to_tell": 2}, "on_each_pair's_order": {"agree": 1, "disagree": 0, "too_close_to_tell": 2}, "mean_difference": -0.567, "mean_absolute_difference_as_percent_of_the_mean_size": null, "mean_absolute_difference_in_changes_between_members_as_percent_of_their_mean_size": 11.4}}}]}